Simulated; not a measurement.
{"formula": "CaSc4In5", "space_group": "P4/mmm", "property": "relaxed structure and formation energy", "method": {"name": "r²SCAN", "program": "dft", "known_error": "On alloys and other crystals with few anions or none in our tests, it missed measured formation enthalpies by 0.05 eV per atom and volumes by 1.5% on average. Its competing phases and elements may have used any of our builds. Put on one zero, their energies agreed within 0.13 meV per atom in nine of ten, but about one magnetic run in fifty ended in another state."}, "notes": ["A learned potential took the relaxation's first steps, and DFT finished it. No distortion of lower symmetry was looked for, except any that an order of spins or orbitals brings, so the crystal may be unstable against one.", "The hull is built from a list of measured and predicted phases of these elements, in the same method. Most of those were relaxed by a learned potential and then loosely by DFT, which in a few left the potential's cell as it was.", "In our tests the cohesive energies of 22 transition metals missed by 0.4 eV per atom on average, and a compound carries its elements' errors in proportion.", "The states at the Fermi level are averaged over about 0.1 eV.", "A label such as Sc1 counts that element's sites, in the structure's order.", "The formation energy is relative to fcc Ca, hcp Sc (ferromagnetic in r²SCAN, unlike the real metal; the moments lower that metal by about 40 meV per Sc atom) and tetragonal In.", "Our list of phases has no other structure of this formula, so none was compared."], "caution": "Some of these results are doubtful; see the notes after them.", "values": {"formation_energy_eV_per_atom": -0.517, "energy_above_hull_meV_per_atom": 45, "cohesive_energy_eV_per_atom": 3.54, "band_gap_eV": 0.0, "states_at_fermi_level_per_eV_per_atom": 0.58, "unenhanced_sommerfeld_coefficient_mJ_per_K2_per_mol_of_atoms": 1.37, "density_g_per_cm3": 5.63, "volume_Å3_per_atom": 23.43, "magnetic_order": "ferromagnetic", "kind_of_order_is_decided_in_this_method": false, "net_moment_μB_per_formula_unit": 0.65, "dimensions_of_bonding": 3, "is_polar": false, "nearest_neighbours_Å": {"Sc–In": 3.08, "Ca–In": 3.3}, "neighbours": {"Ca": "8 In at 3.30 Å and 4 Ca at 3.59 Å", "Sc1": "8 In (4 at 3.08 and 4 at 3.09 Å) and 5 Sc (1 at 3.49 and 4 at 3.59 Å)", "Sc2": "8 In at 3.08 Å and 6 Sc (1 at 3.47, 1 at 3.49 and 4 at 3.59 Å)", "In1": "8 Sc at 3.08 Å and 6 In (2 at 3.47 and 4 at 3.59 Å)", "In2": "4 Sc at 3.08 Å, 4 Ca at 3.30 Å and 5 In (1 at 3.49 and 4 at 3.59 Å)", "In3": "8 Sc (4 at 3.08 and 4 at 3.09 Å) and 6 In (1 at 3.47, 1 at 3.49 and 4 at 3.59 Å)"}, "shortest_distances_of_other_pairs_Å": {"Ca–Sc": 3.85}, "lowest_mixture_of_other_formulas": [{"formula": "ScIn", "space_group": "P4/mmm", "share_of_atoms": 0.8, "formation_energy_eV_per_atom": -0.556, "structure_is_from": "the Materials Project"}, {"formula": "CaIn", "space_group": "I4/mmm", "share_of_atoms": 0.2, "formation_energy_eV_per_atom": -0.586, "structure_is_from": "the Materials Project"}], "energy_above_that_mixture_meV_per_atom": 45}, "structure": {"cell": {"a": 3.592, "c": 18.159}, "sites": [["Ca", "1a", 0, 0, 0], ["Sc", "2g", 0, 0, 0.2121], ["Sc", "2g", 0, 0, 0.4044], ["In", "1d", 0.5, 0.5, 0.5], ["In", "2h", 0.5, 0.5, 0.1163], ["In", "2h", 0.5, 0.5, 0.3088]], "relaxed_in": "r²SCAN", "before_relaxation": {"source": "a calculated one from the Alexandria database", "space_group": "P4/mmm", "cell": {"a": 3.578, "c": 18.459}, "sites": [["Ca", "1a", 0, 0, 0], ["Sc", "2g", 0, 0, 0.2121], ["Sc", "2g", 0, 0, 0.4044], ["In", "1d", 0.5, 0.5, 0.5], ["In", "2h", 0.5, 0.5, 0.1155], ["In", "2h", 0.5, 0.5, 0.3085]]}}, "notes_on_the_results": {"notes": ["The magnetic order is undecided, since the lowest states are too close to rank with confidence. DFT often gives a metal weak moments that the real one lacks, so this one's may not be real."]}, "run_times": {"relaxation_and_ground_state": ["The learned potential PET-MAD, first guess at the structure, which DFT may not use (10 atoms): 16 s on 4 vCPUs (AMD EPYC).", "r²SCAN single point, 9 runs (10 atoms): from 9 s (144 k-points, light settings) to 33 s (50 k-points, spin-polarised) on 4 vCPUs (AMD EPYC), summing to 3.7 min.", "r²SCAN single point, 4 runs (spin-polarised): from 10 s (20 atoms, 72 k-points, light settings) to 20 s (10 atoms, 392 k-points) on 16 vCPUs (AMD EPYC), summing to 59 s.", "r²SCAN relaxation (10 atoms, 162 k-points, 4 steps): 10 s on 16 vCPUs (AMD EPYC).", "r²SCAN single point with band energies (10 atoms, 392 k-points, bands at 124 k-points, spin-polarised): 29 s on 16 vCPUs (AMD EPYC).", "Together these used 42 vCPU-minutes."]}}